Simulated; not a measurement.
{"formula": "Na2TlOsBr8", "space_group": "P2/m", "property": "band gap", "method": {"name": "HSE06, without phonons or spin–orbit coupling", "program": "dft", "known_error": "In our one test on a magnet of a 4d or 5d metal HSE06's gap was about 2 eV wider than the measured one, and in 44 magnetic insulators of 3d metals it missed by 0.7 eV on average."}, "notes": ["Whether the gap is direct is judged in the zone of the magnetic cell, which is twice as large as the crystal's primitive cell and folds its bands.", "Spin–orbit coupling, which is left out, may narrow this gap.", "In our tests on 202 insulators with thallium, it took 0.15 eV off the gap in the median, and up to 1.0.", "An atomic sphere holds only a third to three quarters of a 4d or 5d ion's spin.", "The remaining notes are on the crystal's structure and ground state.", "The magnetic orders were compared without spin–orbit coupling, which is strong on Os, and can change which is lowest.", "r²SCAN+rVV10 can choose the wrong magnetic order, or give one to a crystal that really has none."], "values": {"band_gap_eV": 1.02, "gap_type": "indirect, but nearly direct", "least_direct_gap_eV": 1.03, "band_gap_with_spin_orbit_eV": null, "sizes_of_the_largest_moments_within_atomic_spheres_μB": {"Os": 0.76}}, "structure": {"cell": {"a": 6.01, "b": 8.152, "c": 7.005, "beta": 92.14}, "sites": [["Na", "2i", 0, 0.2457, 0], ["Tl", "1c", 0, 0, 0.5], ["Os", "1f", 0, 0.5, 0.5], ["Br", "2m", 0.2754, 0, 0.1864], ["Br", "2n", 0.2369, 0.5, 0.2126], ["Br", "4o", 0.2422, 0.2808, 0.6462]], "relaxed_in": "r²SCAN+rVV10", "starting_structure": "a calculated one from the Alexandria database"}, "ground_state": {"method": "r²SCAN+rVV10", "program": "dft", "energy_above_hull_meV_per_atom": 48, "band_gap_eV": 0.28, "band_gap_with_spin_orbit_eV": 0.34, "magnetic_order": "antiferromagnetic"}, "notes_on_the_results": {"notes": ["HSE06 with spin–orbit coupling isn't set up here for magnets. The change that the coupling makes in r²SCAN+rVV10 would leave a gap of 1.08 eV, but what it does to this partly filled shell there needn't hold in HSE06."]}, "run_times": {"this_property": ["HSE06 single point with band energies, 2 runs (24 atoms, 12 k-points, spin-polarised): 61 s (bands at 5 k-points) and 64 s (bands at 6 k-points) on 32 vCPUs (Intel Xeon)."]}}